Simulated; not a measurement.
{"formula": "Ca3Mo2O7", "space_group": "Cmc2_1", "property": "magnetic ordering temperature, exchange couplings and magnons", "method": {"name": "r²SCAN linear response, with a classical Monte Carlo", "program": "The DFT code and UppASD 6.0.2"}, "notes": ["These values belong to the calculated collinear order, which may well not be the real one, and another order would have others.", "The spins are turned slightly, with all the electrons free to relax, and the energy is mapped on E = −Σ J e·e over pairs of unit vectors, so a positive J favours parallel spins.", "The magnons are from linear spin-wave theory without anisotropy.", "The response leaves out the U with which the crystal was relaxed.", "The Curie–Weiss temperature is much rougher than an ordering temperature, and can have the wrong sign where couplings compete.", "A coupling's neighbours are the number of such pairs that an atom of its first site has, on average.", "With the same couplings, quantum spins S would have mean-field and Curie–Weiss temperatures (S + 1)/S times as large as these classical ones.", "The remaining notes are on the crystal's structure and ground state.", "The gap in r²SCAN+U may be too narrow, but a U on Mo or W can also open a gap in a crystal that is really a metal.", "r²SCAN+U can choose the wrong magnetic order, or give one to a crystal that really has none."], "caution": "Some of these results are doubtful; see the notes after them.", "values": {"neel_temperature_K": 93, "mean_field_temperature_K": 303, "curie_weiss_temperature_K": -401, "model_keeps_the_order": true, "magnon_bandwidth_meV": 75, "fastest_magnon_speed_km_per_s": 31, "slowest_magnon_speed_km_per_s": 5.9, "mean_spins_with_what_they_induce_μB": {"Mo": 1.62}, "chief_couplings": [{"pair": "Mo–Mo", "distance_Å": 3.91, "neighbours": 1, "spins": "opposed", "J_meV": -57.9}, {"pair": "Mo–Mo", "distance_Å": 3.96, "neighbours": 2, "spins": "opposed", "J_meV": -10.0}, {"pair": "Mo–Mo", "distance_Å": 3.98, "neighbours": 2, "spins": "opposed", "J_meV": -6.0}, {"pair": "Mo–Mo", "distance_Å": 5.54, "neighbours": 2, "spins": "parallel", "J_meV": 1.4}, {"pair": "Mo–Mo", "distance_Å": 5.57, "neighbours": 2, "spins": "parallel", "J_meV": -6.1}, {"pair": "Mo–Mo", "distance_Å": 5.57, "neighbours": 2, "spins": "parallel", "J_meV": -4.5}, {"pair": "Mo–Mo", "distance_Å": 5.69, "neighbours": 2, "spins": "parallel", "J_meV": 1.4}, {"pair": "Mo–Mo", "distance_Å": 6.43, "neighbours": 2, "spins": "parallel", "J_meV": 0.17}]}, "structure": {"cell": {"a": 19.358, "b": 5.535, "c": 5.687}, "sites": [["Ca", "4a", 0, 0.2346, 0], ["Ca", "8b", 0.1888, 0.2424, 0.1084], ["Mo", "8b", 0.1009, 0.2514, 0.5555], ["O", "4a", 0, 0.3444, 0.5842], ["O", "8b", 0.0798, 0.0556, 0.2641], ["O", "8b", 0.1199, 0.4468, 0.843], ["O", "8b", 0.2, 0.1631, 0.5186]], "relaxed_in": "r²SCAN+U (U = 2.7 eV on Mo)", "starting_structure": "a calculated one from the Materials Project"}, "ground_state": {"method": "r²SCAN+U", "program": "dft", "energy_above_hull_meV_per_atom": 12, "magnetic_order": "antiferromagnetic"}, "notes_on_the_results": {"notes": ["In this calculation it is an insulator, with a gap of 0.40 eV. That is judged on a k-mesh, between whose points so narrow a gap may close.", "All of one atom's couplings add up to: Mo +78.2 meV. In such a sum each counts as positive where it favours this order. The model fades them out between 7 and 14 Å, and each sum is of the faded ones, though the chief couplings are given whole. In the model, parallel spins lie 91 meV per spin above this order, with the structure held.", "In the model this order is stable against every small turn, so no spiral, canting or other order lies lower.", "In one direction its order has next to no stiffness, since its layers or chains are hardly coupled or since couplings cancel, and a lone layer or chain of such spins never quite orders. So the Monte Carlo's figure is only an estimate: the temperature at which the order spreads across the finite sample that was simulated, or across one of its layers. Whether and where the real crystal orders would depend on its anisotropy and on quantum fluctuations, which are left out.", "The response is on a k-mesh of 100 points, with a smearing of 0.05 eV.", "Moments on 4d and 5d elements, here Mo, often shrink when they're turned far, which this model leaves out."]}, "run_times": {"this_property": ["r²SCAN single point (24 atoms, 75 k-points, spin-polarised, light settings): 30 s on 16 vCPUs (AMD EPYC).", "r²SCAN single point with exchange couplings (24 atoms, 100 k-points, spin-polarised): 14 min on 16 vCPUs (Intel Xeon).", "UppASD, classical Heisenberg Monte Carlo temperature scan with the model's ground state and spin waves (4 spins and 298 couplings per cell, supercells of some thousands of spins): 4.8 min on 2 vCPUs (AMD EPYC).", "Together these used 4.0 vCPU-hours."]}}